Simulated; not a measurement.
{"step": "HfBr* → Hf* + Br*", "face": "HfSi(210)", "about": "Part of a network of reactions for the thermal atomic layer deposition of HfSi on itself. The slab was cut from the crystal at rev-vdW-DF2's lattice (a = 6.878, b = 3.778, c = 5.234 Å), and is 6.0 Å thick, with its lowest 42% of atoms held and Si outermost. In rev-vdW-DF2 it had the lowest surface energy of 39 endings of 9 low-index faces that aren't polar, each in its smallest cell, at chemical potentials midway between those of the film's equilibria with its two neighbouring solids. In rev-vdW-DF2's tests of this slab with Cl, CO and an adatom, a finer k-mesh than the energies' moved an energy of adsorption by up to 0.004 eV (0.2%), a wider cell (where the site was the same) by 0.009 eV (0.5%), and more held layers by 0.07 eV (4.1%), where the percentages are of those energies' mean size.", "method": "Plane-wave PAW DFT in our DFT code. rev-vdW-DF2 made the structures and vibrations, from starts that learned potentials proposed, and r²SCAN+rVV10, optB88-vdW and RPBE are single points on those structures. optB88-vdW is close kin to rev-vdW-DF2, so their agreement shows little, and RPBE has no dispersion, so it binds large fragments too weakly. A star marks what is adsorbed. Each fragment is alone in its cell on a clean face, where a film that grows is crowded and rough. Energies are electronic, with no zero-point energy unless they say so. The slab is Hf24Si24, with its lowest 20 atoms held, in a cell of 1.07 nm² by 22.5 Å, with a dipole correction. Its k-mesh is 2×2 shifted for structures and 3×3 for energies, which are extrapolated from a Gaussian smearing of 0.2 eV. Each energy had a search for lower electronic states. rev-vdW-DF2's also tested for a magnet, and the other methods have spin only where it found one. Wavenumbers are with the slab held still, so by the reduced mass the stretch of a bond to one of its atoms is too low, by up to about half where that atom is much the lighter. Reactants and products are each at their lowest found, and apart, from runs that aren't among those timed here. Atoms count as bonded within 1.22 times the sum of their covalent radii plus 0.1 Å, and hollows of different stacking aren't told apart.", "search": "The learned potential PET-MAD began 18 scans and 40 guesses with the bonds half made, and refined the lowest, which it also tried at 24 other places. Another learned potential climbed from 32 copies of the lowest tops. DFT tried 4 of the lowest paths, and a lower one may exist. Moves between sites and conformers are taken to be faster than the step. One calculator jumped between all these structures, which is the likely cause of any warning on its trajectory's energy.", "known_errors": ["Against 15 barriers of small molecules on Ru, Rh, Ir and NiAl, derived from measurements (three are those of functionals that match molecular beams, one of them RPBE), the mean absolute error was 0.41 eV (46% of the mean size) in rev-vdW-DF2, 0.50 (55%) in r²SCAN+rVV10, 0.35 (39%) in optB88-vdW and 0.16 (18%) in RPBE. On average rev-vdW-DF2 put the 7 from the gas 0.56 eV (77%) too low, the 5 splittings on the surface 0.29 eV (31%) too low and the 3 recombinations 0.28 eV (22%) too high. In rev-vdW-DF2, 29 differences between them of over 0.2 eV (0.87 on average) were 58% off, and 86% had the right sign. So rev-vdW-DF2 missed our pass mark (0.2 eV and 25%, with differences under 50% off and 85% right in sign). RPBE met it. Trends between faces are barely tested. No measured case had a halogen, a precursor or a large ligand, or was on Mo or a silicide.", "In all 26 whole reactions that were checked against tabulated enthalpies (of metal halides, carbonyls and RuO₄), all four methods put the way from the gaseous precursor to the film too far uphill, by a mean 1.6 to 1.9 eV a molecule (47% to 57% of the mean size). Their spread doesn't show this error, and how it's shared among the steps is unknown.", "A random 162 steps were searched again on PET-MAD alone, about three times as hard and from another seed. In rev-vdW-DF2 its top was over 0.1 eV lower (about 14% of a typical barrier) in 24, and that much higher in 11. Only 10 of the lower ones were converged saddles that lead to the products, and those were at most 0.5 eV lower.", "As a test of the program alone, VASP made r²SCAN+rVV10 single points on the same structures for 1099 steps of smaller fragments without spin. Its barriers differed from our DFT code's by a mean 0.004 eV (0.6% of their mean size), and by at most 0.03."], "outcome": "The top is a saddle that was converged on DFT's forces, with a negative curvature along its mode. DFT relaxations from its two sides gave the structures before and after it. Those could stop at 0.05 eV/Å, so either may be a shelf and no true minimum.", "top_above_the_reactants_eV": {"rev-vdW-DF2": 0.98, "r²SCAN+rVV10": 1.14, "optB88-vdW": 0.98, "RPBE": 1.07, "range": "0.16 eV, 15% of their mean size (0.16 eV without RPBE)"}, "reaction_energy_eV": {"rev-vdW-DF2": 0.97, "r²SCAN+rVV10": 1.15, "optB88-vdW": 0.94, "RPBE": 0.96, "range": "0.21 eV, 21% of their mean size (0.21 eV without RPBE)", "signs": "agree"}, "rates": {"about": "By transition-state theory, at kT/h over the highest in free energy of the top and the two sides, with no tunnelling, diffusion or count of equivalent paths. Where two fragments meet, a constant is per site, and is to be multiplied by both coverages. The adsorbate's atoms vibrate harmonically on a rigid slab, with imaginary modes and those under 50 cm⁻¹ raised to that, which understates the entropy of what is loosely bound.", "°C": [200, 300, 400], "forward": {"rev-vdW-DF2_zero_point_change_to_the_top_eV": -0.01, "rev-vdW-DF2_prefactor_over_the_top_at_300_°C_per_s": "2.4e+12", "log10_rate_constant_per_s": {"rev-vdW-DF2": [2.0, 3.8, 5.1], "r²SCAN+rVV10": [0.3, 2.4, 3.9], "optB88-vdW": [2.0, 3.8, 5.1], "RPBE": [1.1, 3.1, 4.5], "range": [1.7, 1.4, 1.2], "range_without_RPBE": [1.7, 1.4, 1.2]}}, "backward": {"rev-vdW-DF2_zero_point_change_to_the_top_eV": -0.01, "rev-vdW-DF2_prefactor_over_the_top_at_300_°C_per_s": "1.5e+12", "log10_rate_constant_per_s": {"rev-vdW-DF2": [12.1, 12.1, 12.1], "r²SCAN+rVV10": [12.2, 12.2, 12.2], "optB88-vdW": [11.7, 11.8, 11.9], "RPBE": [11.0, 11.2, 11.4], "range": [1.2, 1.0, 0.8], "range_without_RPBE": [0.5, 0.4, 0.3]}}}, "in_rev-vdW-DF2": {"apart": {"HfBr*": "Hf to 4 Hf and 2 Si; Br to 1 Hf", "Hf*": "Hf to 4 Hf and 2 Si", "Br*": "Br to 1 Hf"}, "along_the_path": {"before": {"eV_against_the_top_on_the_structures_mesh": -0.93, "parting_Hf1–Br2_Å": 2.49, "bonded": "Hf to 4 Hf and 2 Si"}, "top": {"eV_against_the_top_on_the_structures_mesh": 0.0, "parting_Hf1–Br2_Å": 4.04, "bonded": "Hf to 4 Hf and 2 Si; Br to 2 Hf"}, "after": {"eV_against_the_top_on_the_structures_mesh": -0.2, "parting_Hf1–Br2_Å": 4.95, "bonded": "Hf to 4 Hf and 2 Si; Br to 1 Hf"}}, "at_the_top": {"bonds_to_the_slab_Å": {"Hf1–Si(s)": [2.48, 2.73], "Hf1–Hf(s)": [3.08, 3.11, 3.23, 3.59], "Br2–Hf(s)": [2.71, 3.26]}, "bader_charge_e": -0.11, "bader_charges_e": {"Hf1": 0.53, "Br2": -0.64}, "work_function_eV": {"clean": 4.4, "with_it": 4.06}, "d_band_centre_of_the_bonded_atoms_when_clean_eV": 1.41, "largest_move_of_a_slab_atom_Å": 0.45, "wavenumbers_cm-1": "23i 49 62 76 137 147", "structure_Å": "Hf1 0.00 0.00 1.31; Br2 -3.64 -1.64 1.96; Si(s) -0.28 -0.03 -1.16; Hf(s) -2.93 -0.01 -0.77; Hf(s) 2.12 1.18 -0.82; Hf(s) 1.57 -2.00 -0.42; Hf(s) -0.80 2.47 -0.39; Si(s) -1.08 -2.12 -0.04; Hf(s) -3.60 -3.19 -0.26"}}, "run_times": ["a search for a fragment's poses with the learned potential PET-MAD (50 atoms): 112 s on 16 vCPUs (Intel Xeon).", "a search for a step's saddles with the learned potential PET-MAD (50 atoms): 251 s on 16 vCPUs (AMD EPYC).", "rev-vdW-DF2 search for a saddle and its ends in our DFT code, with the learned potential PET-MAD choosing the steps, 2 runs (50 atoms): 343 to 1,640 s each on 16 vCPUs (AMD EPYC, Intel Xeon).", "rev-vdW-DF2 relaxation of a slab in our DFT code (48 atoms): 69 s on 16 vCPUs (Intel Xeon).", "rev-vdW-DF2 single point on a slab in our DFT code, with a search for lower electronic states, 3 runs (48 to 50 atoms): 25 to 248 s each on 16 vCPUs (AMD EPYC, Intel Xeon).", "r²SCAN+rVV10 single point on a slab in our DFT code, with a search for lower electronic states, 2 runs (48 to 50 atoms): 86 to 90 s each on 16 vCPUs (AMD EPYC).", "optB88-vdW single point on a slab in our DFT code, with a search for lower electronic states, 2 runs (48 to 50 atoms): 42 to 50 s each on 16 vCPUs (AMD EPYC).", "RPBE single point on a slab in our DFT code, with a search for lower electronic states, 2 runs (48 to 50 atoms): 24 to 51 s each on 16 vCPUs (AMD EPYC).", "searches for saddles and their ends with a learned potential, and not DFT (50 atoms): 19 s on one shared H100.", "rev-vdW-DF2 force constants of an adsorbate by finite differences in our DFT code (50 atoms): 118 s on 16 vCPUs (AMD EPYC)."]}